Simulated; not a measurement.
{"formula": "Mn3FeN", "space_group": "Cmmm", "property": "relaxed structure and formation energy", "method": {"name": "r²SCAN", "program": "dft", "known_error": "On magnetic metals in our tests, it missed measured formation enthalpies by 0.08 eV per atom and volumes by 2% on average. Its competing phases and elements may have used any of our builds. Put on one zero, their energies agreed within 0.13 meV per atom in nine of ten, but about one magnetic run in fifty ended in another state."}, "notes": ["A learned potential took the relaxation's first steps, and DFT finished it. No distortion of lower symmetry was looked for, except any that an order of spins or orbitals brings, so the crystal may be unstable against one.", "The hull is built from a list of measured and predicted phases of these elements, in the same method. Most of those were relaxed by a learned potential and then loosely by DFT, which in a few left the potential's cell as it was.", "In our tests the cohesive energies of 22 transition metals missed by 0.4 eV per atom on average, and a compound carries its elements' errors in proportion.", "The states at the Fermi level are averaged over about 0.1 eV.", "A label such as Mn1 counts that element's sites, in the structure's order.", "Our list of phases has no other structure of this formula, so none was compared.", "A non-collinear magnetic order, of which none was calculated, may be lower.", "r²SCAN can give a metal moments that are too large, or that the real one lacks, and can choose the wrong order.", "r²SCAN's large moments on Mn made several metals' volumes over 5% too large in our tests.", "r²SCAN puts the magnetic metals Cr, Fe and Co too low in energy beside many of their compounds, so this crystal's energy above the hull may be too high."], "values": {"formation_energy_eV_per_atom": -0.22, "energy_above_hull_meV_per_atom": 83, "cohesive_energy_eV_per_atom": 4.05, "band_gap_eV": 0.0, "states_at_fermi_level_per_eV_per_atom": 0.5, "unenhanced_sommerfeld_coefficient_mJ_per_K2_per_mol_of_atoms": 1.17, "density_g_per_cm3": 6.45, "volume_Å3_per_atom": 12.08, "magnetic_order": "antiferromagnetic", "kind_of_order_is_decided_in_this_method": true, "net_moment_μB_per_formula_unit": 0.0, "dimensions_of_bonding": 3, "is_polar": false, "nearest_neighbours_Å": {"Mn–N": 1.93, "Fe–Fe": 2.63}, "neighbours": {"Mn1": "2 N at 1.95 Å (180° apart), 8 Mn (4 at 2.73, 2 at 2.79 and 2 at 2.82 Å) and 4 Fe at 2.80 Å", "Mn2": "2 N at 2.06 Å (88° apart), 8 Mn at 2.68 to 2.95 Å and 4 Fe at 2.69 Å", "Mn3": "2 N at 1.93 Å (178° apart), 9 Mn (4 at 2.73, 4 at 2.83 and 1 at 2.93 Å) and 3 Fe (1 at 2.79 and 2 at 2.82 Å)", "Fe": "1 Fe at 2.63 Å and 11 Mn at 2.69 to 2.82 Å [cuboctahedron]", "N": "6 Mn (2 at 1.93, 2 at 1.95 and 2 at 2.06 Å) [NMn₆ octahedron]"}, "lowest_mixture_of_other_formulas": [{"formula": "Mn4N", "space_group": "Pm-3m", "share_of_atoms": 0.6, "formation_energy_eV_per_atom": -0.31, "structure_is_from": "the Materials Project"}, {"formula": "Mn3N2", "space_group": "I4/mmm", "share_of_atoms": 0.2, "formation_energy_eV_per_atom": -0.585, "structure_is_from": "the Materials Project"}, {"formula": "Fe", "share_of_atoms": 0.2}], "energy_above_that_mixture_meV_per_atom": 83}, "structure": {"cell": {"a": 5.632, "b": 11.141, "c": 3.851}, "sites": [["Mn", "4e", 0.25, 0.25, 0], ["Mn", "4g", 0.2383, 0, 0], ["Mn", "4j", 0, 0.3684, 0.5], ["Fe", "4j", 0, 0.1181, 0.5], ["N", "4i", 0, 0.3711, 0]], "relaxed_in": "r²SCAN", "before_relaxation": {"source": "a calculated one from the Alexandria database", "space_group": "Cmmm", "cell": {"a": 5.205, "b": 10.403, "c": 3.787}, "sites": [["Mn", "4e", 0.25, 0.25, 0], ["Mn", "4g", 0.2218, 0, 0], ["Mn", "4j", 0, 0.3692, 0.5], ["Fe", "4j", 0, 0.1157, 0.5], ["N", "4i", 0, 0.3794, 0]]}}, "notes_on_the_results": {"notes": ["The formation energy is relative to antiferromagnetic δ-Mn (lower in r²SCAN than its usual form), ferromagnetic bcc Fe and N₂ molecules.", "In its magnetic order, a distortion shifts atoms by up to 0.06 Å, which is averaged out in the structure that is given. Before that averaging, Mn3 has 2 N at 1.90 and 1.95 Å."]}, "run_times": {"relaxation_and_ground_state": ["The learned potential PET-OMat, first guess at the structure, which DFT may not use (10 atoms): 7 s on 4 vCPUs (AMD EPYC).", "r²SCAN single point, 28 runs (10 atoms, spin-polarised): from 10 s (90 k-points) to 31 s (280 k-points, light settings) on 4 vCPUs (AMD EPYC), summing to 10 min.", "r²SCAN single point, 41 runs (spin-polarised): from 8 s (10 atoms, 280 k-points, light settings) to 58 s (20 atoms, 480 k-points) on 16 vCPUs (AMD EPYC), summing to 11 min.", "r²SCAN relaxation, 9 runs (spin-polarised): from 17 s (10 atoms, 320 k-points, 4 steps) to 55 s (20 atoms, 180 k-points, 6 steps) on 16 vCPUs (AMD EPYC), summing to 5.0 min.", "r²SCAN single point, 2 runs (10 atoms, 280 k-points, spin-polarised, light settings): 34 to 76 s each on 4 vCPUs (AMD EPYC).", "r²SCAN single point (10 atoms, 280 k-points, spin-polarised, light settings): 47 s on 16 vCPUs (AMD EPYC).", "r²SCAN single point with band energies (20 atoms, 480 k-points, bands at 172 k-points, spin-polarised): 74 s on 16 vCPUs (AMD EPYC).", "Together these used 5.6 vCPU-hours."]}}